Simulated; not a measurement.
{"material": "amorphous Al₇₆B₂₄ oxide", "family": "silicate glasses and oxynitrides", "design": {"base": "Al", "second": "B", "second_percent": 24, "third": null, "third_percent": 0, "fourth": null, "fourth_percent": 0, "nitrogen": 0}, "nominal_atomic_percent": {"Al": 30.4, "B": 9.6, "O": 60.0}, "method": "One cell of this glass, which learned potentials quenched from the melt and DFT then relaxed. One cell's values scatter about the glass's. Springs kept the hot anions from pairing. So fast a quench leaves more disorder than a real glass has, and the composition may really crystallise or unmix. VASP then calculated the cells in r²SCAN+rVV10 at one k-point, without spin. A cell counts as relaxed if no force is over 0.15 eV/Å. A learned potential proposes how the ions follow a strain or a field, and directions in which it slides are pinned. That can leave one cell's modulus a fifth too high. The moduli are Voigt's averages, an upper bound. Neighbours are counted within 1.32 times the cation's usual distance to its three nearest anions, and their means are over the cations. The mean bond length averages each kind of bond's median. The formation energy is from the elements' crystals and molecules, whose runs had their own cutoff and k-meshes, with no correction. The electrons' responses are plain r²SCAN's. The spectrum is of independent electrons on a finer mesh, with the empty bands raised by HSE06's shift. Tauc's line is fitted where α is 30,000 to 200,000 per cm, and no gap is given where it ends well below the cells' lowest transitions. The index is at 633 nm, from ε∞ in a finite field, with that spectrum's dispersion.", "check_against_measurements": {"summary": "Against measurements on dense films and bulk glasses of oxides and oxynitrides, this method's mean error, and its root-mean-square error in a change, were: density 1% low and 5% (45 cases); Young's modulus 18% low and 21% (29 cases); index 1% high and 3% (34 cases); dielectric constant κ 3% low and 37% (76 cases); Tauc gap 13% low and 23% (31 cases, and 1 with no value). Over amorphous materials of all sorts, they were 1% high and 2% for 50 bond lengths, and 1% high and 13% for 53 coordination numbers. No formation energy or thermal conductivity was compared.", "properties": {"density": {"bar": "met", "least_change_taken_as_resolved": "12%"}, "Young's modulus": {"bar": "missed, with an error in a change of 21% (23% among films), against a bar of 11% and 64% for predicting no change", "least_change_taken_as_resolved": "26%"}, "refractive index": {"bar": "missed, with an error in a change of 4.1% among films, against a bar of 3.5% and 19% for predicting no change", "least_change_taken_as_resolved": "7%"}, "dielectric constant κ": {"bar": "missed, with an error in a change of 37% (45% among films), against a bar of 15% and 90% for predicting no change", "least_change_taken_as_resolved": "57%"}, "Tauc gap": {"bar": "missed, with an error in a change of 23%, against a bar of 9% and 39% for predicting no change", "least_change_taken_as_resolved": "26%"}, "mean bond length": {"bar": "missed, with an error in a change of 2.7% among films, against a bar of 2% and 22% for predicting no change", "least_change_taken_as_resolved": "4%"}, "mean coordination number": {"bar": "missed, with an error in a change of 13% (15% among films), against a bar of 10% and 69% for predicting no change", "least_change_taken_as_resolved": "17%"}}}, "atoms_in_the_cell": {"Al": 30, "B": 10, "O": 60}, "density_g_per_cm3": 2.999, "youngs_modulus_gpa": 149.485, "mean_coordination": 4.3, "mean_bond_length_angstrom": 1.74, "formation_energy_ev_per_atom": -3.039, "static_dielectric_constant": 7.755, "refractive_index": 1.655, "tauc_gap_ev": 5.943, "bulk_modulus_gpa": 98.388, "shear_modulus_gpa": 59.949, "electronic_dielectric_constant": 2.701, "hse06_gap_between_levels_at_gamma_ev": 5.699, "failures": [], "structure_from_the_learned_potential": {"cubic_cell_side_angstrom": 10.14, "positions_angstrom": {"Al": [[8.384, 9.929, 7.198], [4.349, 3.132, 1.366], [2.929, 6.507, 7.322], [0.739, 3.918, 3.25], [2.994, 8.684, 4.791], [3.46, 0.455, 1.84], [9.67, 4.988, 6.159], [5.858, 9.484, 2.947], [5.839, 4.628, 3.413], [4.671, 2.34, 7.121], [3.142, 5.562, 4.297], [4.668, 4.213, 9.029], [8.807, 5.824, 3.585], [8.854, 8.53, 2.11], [9.328, 2.688, 7.618], [8.249, 7.192, 6.594], [8.38, 6.549, 9.713], [5.341, 10.111, 6.071], [6.45, 1.454, 0.542], [5.393, 7.225, 5.403], [2.155, 2.039, 9.497], [3.152, 8.879, 9.253], [6.497, 6.597, 1.471], [6.828, 4.7, 6.44], [3.68, 7.941, 2.113], [2.204, 3.836, 6.996], [0.312, 7.731, 8.108], [8.536, 1.119, 3.043], [5.592, 7.075, 8.491], [9.97, 8.722, 4.714]], "B": [[3.88, 5.61, 1.08], [6.549, 2.378, 4.848], [2.812, 1.34, 5.377], [9.141, 1.846, 0.26], [0.82, 1.11, 3.594], [0.971, 5.38, 9.298], [0.644, 0.354, 1.356], [9.67, 4.655, 0.755], [5.79, 9.953, 8.447], [0.964, 0.415, 8.291]], "O": [[8.644, 8.758, 5.882], [3.611, 4.456, 0.385], [5.517, 7.974, 2.074], [0.216, 6.54, 9.48], [1.834, 5.25, 8.269], [3.003, 7.218, 3.645], [7.258, 1.72, 3.964], [5.794, 8.879, 4.775], [6.498, 6.352, 9.766], [9.87, 0.156, 3.856], [4.286, 5.922, 8.364], [9.836, 4.817, 2.097], [0.7, 4.306, 10.123], [7.651, 9.654, 2.717], [5.336, 0.717, 1.79], [2.136, 7.855, 8.225], [3.873, 7.693, 6.161], [10.037, 6.634, 6.73], [5.581, 3.832, 7.484], [8.469, 7.694, 8.319], [2.398, 4.362, 3.289], [7.238, 5.569, 2.804], [7.999, 5.945, 5.323], [1.58, 0.542, 2.376], [0.025, 9.594, 8.028], [0.377, 1.478, 0.533], [0.506, 3.623, 6.717], [6.604, 3.761, 4.932], [3.555, 0.186, 5.564], [3.813, 9.494, 3.225], [4.982, 5.73, 4.556], [5.577, 2.953, 0.049], [5.726, 1.7, 5.725], [8.108, 7.398, 1.092], [6.599, 0.259, 9.457], [3.173, 6.711, 0.94], [3.177, 9.174, 0.832], [6.597, 9.504, 7.272], [4.891, 8.677, 8.795], [3.187, 2.485, 6.069], [5.034, 5.524, 1.843], [10.063, 9.4, 1.199], [0.822, 1.769, 8.184], [8.354, 4.259, 7.191], [10.014, 4.838, 4.463], [9.42, 7.535, 3.477], [4.812, 0.711, 7.808], [1.38, 8.688, 5.348], [1.726, 1.425, 4.607], [3.288, 3.053, 8.399], [8.746, 2.376, 9.283], [6.387, 6.674, 6.879], [3.115, 1.932, 0.86], [8.53, 4.89, 0.128], [2.713, 5.264, 6.011], [8.187, 1.627, 1.272], [5.003, 3.192, 2.933], [0.031, 2.267, 3.159], [2.197, 0.229, 8.921], [8.579, 1.404, 6.747]]}}, "structure_relaxed_by_dft": {"cubic_cell_side_angstrom": 10.13, "positions_angstrom": {"Al": [[8.378, 9.938, 7.163], [4.358, 3.108, 1.369], [2.933, 6.506, 7.318], [0.742, 3.916, 3.247], [2.995, 8.677, 4.791], [3.457, 0.456, 1.839], [9.653, 4.991, 6.15], [5.852, 9.482, 2.939], [5.833, 4.628, 3.411], [4.661, 2.334, 7.123], [3.141, 5.559, 4.296], [4.661, 4.209, 9.025], [8.809, 5.822, 3.573], [8.851, 8.528, 2.093], [9.311, 2.693, 7.596], [8.24, 7.185, 6.591], [8.371, 6.528, 9.709], [5.336, 10.1, 6.07], [6.457, 1.451, 0.544], [5.398, 7.223, 5.402], [2.126, 2.049, 9.497], [3.15, 8.883, 9.239], [6.486, 6.591, 1.475], [6.814, 4.698, 6.44], [3.667, 7.934, 2.114], [2.202, 3.837, 6.992], [0.309, 7.721, 8.106], [8.525, 1.12, 3.042], [5.592, 7.06, 8.492], [9.96, 8.711, 4.705]], "B": [[3.862, 5.595, 1.093], [6.535, 2.378, 4.843], [2.804, 1.336, 5.38], [9.129, 1.845, 0.244], [0.822, 1.106, 3.585], [0.986, 5.376, 9.296], [0.652, 0.357, 1.336], [9.67, 4.639, 0.756], [5.793, 9.938, 8.449], [0.954, 0.415, 8.272]], "O": [[8.634, 8.749, 5.867], [3.608, 4.438, 0.395], [5.504, 7.966, 2.072], [0.223, 6.534, 9.484], [1.843, 5.251, 8.259], [2.998, 7.214, 3.648], [7.244, 1.723, 3.953], [5.787, 8.874, 4.765], [6.488, 6.331, 9.768], [9.858, 0.146, 3.841], [4.283, 5.915, 8.364], [9.835, 4.821, 2.096], [0.714, 4.286, 10.112], [7.64, 9.643, 2.702], [5.331, 0.727, 1.787], [2.134, 7.851, 8.22], [3.878, 7.688, 6.162], [10.036, 6.63, 6.723], [5.568, 3.828, 7.478], [8.458, 7.661, 8.316], [2.401, 4.362, 3.287], [7.236, 5.564, 2.804], [7.997, 5.945, 5.316], [1.584, 0.536, 2.365], [0.009, 9.58, 8.012], [0.386, 1.488, 0.514], [0.503, 3.632, 6.715], [6.595, 3.765, 4.932], [3.55, 0.18, 5.574], [3.809, 9.488, 3.227], [4.98, 5.736, 4.552], [5.581, 2.943, 0.048], [5.71, 1.697, 5.722], [8.099, 7.384, 1.093], [6.608, 0.243, 9.464], [3.146, 6.693, 0.955], [3.182, 9.164, 0.827], [6.598, 9.494, 7.262], [4.889, 8.661, 8.787], [3.177, 2.484, 6.073], [5.025, 5.515, 1.852], [10.052, 9.397, 1.176], [0.807, 1.767, 8.161], [8.343, 4.266, 7.191], [10.004, 4.828, 4.458], [9.419, 7.533, 3.462], [4.812, 0.715, 7.819], [1.38, 8.682, 5.339], [1.724, 1.422, 4.602], [3.275, 3.05, 8.399], [8.723, 2.37, 9.255], [6.379, 6.661, 6.879], [3.112, 1.926, 0.855], [8.53, 4.872, 0.123], [2.722, 5.262, 6.007], [8.188, 1.629, 1.27], [4.995, 3.184, 2.948], [0.031, 2.266, 3.144], [2.183, 0.232, 8.917], [8.568, 1.419, 6.706]]}}, "run_times": ["melt and quench on the learned potential PET-MAD-S 1.6 (with VASP's single points, to correct its pressure), 4 runs (100 atoms): 2,738 to 7,703 s each on 4 vCPUs (AMD EPYC, Intel Xeon).", "r²SCAN+rVV10 relaxation in VASP, 6 runs (100 atoms): 159 to 470 s each on 16 vCPUs (AMD EPYC, Intel Xeon).", "r²SCAN response to a field in VASP, 4 runs (100 atoms): 382 to 1,039 s each on 16 vCPUs (AMD EPYC, Intel Xeon).", "r²SCAN+rVV10 force constants in VASP, 4 runs (100 atoms): 340 to 530 s each on 16 vCPUs (AMD EPYC, Intel Xeon).", "r²SCAN+rVV10 elastic constants in VASP, 6 runs (100 atoms): 475 to 776 s each on 16 vCPUs (AMD EPYC, Intel Xeon).", "HSE06 levels in VASP, 4 runs (100 atoms): 84 to 142 s each on 16 vCPUs (AMD EPYC, Intel Xeon).", "r²SCAN optical spectrum in VASP, 4 runs (100 atoms): 263 to 545 s each on 16 vCPUs (AMD EPYC, Intel Xeon).", "melt and quench on the learned potential PET-MAD-S 1.6, 2 runs (100 atoms): 7,565 to 7,659 s each on 4 vCPUs (AMD EPYC)."]}